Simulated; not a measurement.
{"formula": "PtS2", "space_group": "P-3m1", "property": "the gap in a hybrid that is tuned to an exact condition in this crystal", "method": {"name": "an optimally tuned hybrid, starting from the crystal as relaxed in r²SCAN+rVV10", "program": "Our DFT code; Quantum ESPRESSO 7.5 and the patched development version 8.0dev_s227 for the tuning; Wannier90 4.0.3", "run_in": "an optimally tuned hybrid with spin–orbit coupling", "in_general": "It is a PBE-based variant of Wing et al.'s hybrid (arXiv:2012.03278). Exact exchange has a share 1/ε∞ at long range. At short range it is tuned until removing an electron from a valence Wannier function costs its level's depth. Elements beyond Ni bring spin–orbit coupling. On 16 simple solids' measured cells, ours missed measured gaps by 0.13 eV on average, 0.4 at worst, allowing for omitted zero-point motion. Quantum ESPRESSO gives the energies, Wannier90 the function, pydefect the images' term and our DFT code the bands. Our own scripts find the share and the function's level and spread, and take spin–orbit coupling and off-mesh edges from a simpler hybrid.", "caveats": ["With r²SCAN's permittivity in place of a hybrid's, this version's gaps lay 0.1 eV under the published method's on average in 16 solids, and 0.3 eV under at most."]}, "notes": ["The crystal as relaxed in r²SCAN+rVV10 was calculated, with no atom moved, in a hybrid based on PBE whose share of exact exchange changes smoothly with the distance between electrons, from one value to another, and is half-way at 1.3 Å. That distance, set by a range parameter of 0.2 per bohr, is held fixed. Quantum ESPRESSO and Wannier90 tuned the share, and our DFT code gave the bands.", "The share at short range was tuned on a Wannier function of the topmost isolated valence bands (9 per formula unit). Of the functions nearest to S, which make up 90% of the levels near the valence top, it had the highest mean level in a first trial. Its centre is 0.52 Å from S, and its spread is 2.68 Å².", "None of the solids behind this hybrid's stated error has an element beyond Ba, so its error here may be larger."], "caution": "Some of these results are doubtful; see the notes after them.", "values": {"band_gap_by_the_optimally_tuned_hybrid_in_eV": 1.16, "excess_of_the_least_direct_gap_over_the_band_gap_by_the_optimally_tuned_hybrid_in_eV": 0.31, "tuned_share_of_exact_exchange_at_short_range_in_%": 16.6, "spread_of_the_Wannier_function_that_it's_tuned_on_in_Å²": 2.68}, "structure": {"cell": {"a": 3.552, "c": 5.127}, "sites": [["Pt", "1a", 0, 0, 0], ["S", "2d", "1/3", "2/3", 0.2391]], "relaxed_in": "r²SCAN+rVV10", "starting_structure": "a measured one from the Crystallography Open Database"}, "notes_on_the_results": {"notes": ["At long range the share is 6.7%, the inverse of the electronic permittivity, which by perturbation theory in r²SCAN is 14.9, the mean of the principal values 9.9, 17.4 and 17.4. One share is a rough description of screening that differs so much by direction.", "In exact theory, taking an electron out of the highest filled level costs just that level's depth. A solid's bands are too spread out to show whether a hybrid obeys this, so it is asked of the function. In a cell of 48 atoms, with 0.15 eV added for the hole's periodic images, taking the electron out cost 0.01 eV more than the depth at a share of 16%, and 0.13 eV less than the depth at a share of 23%. A straight line through those gives the tuned share, 16.6%. An error of a tenth in the images' term would move that by 0.7 points.", "Band gap in the tuned hybrid, with spin–orbit coupling: 1.16 eV, indirect, from Γ to a point near k = (0, 0.28, 0.3). The least direct gap is 1.46 eV, at a point near k = (0, 0.26, 0.28). Without the coupling the band gap is 1.09 eV. Here k is in the reciprocal axes of the conventional cell."]}, "run_times": {"this_calculation": ["Our DFT code, r²SCAN DFPT permittivity and Born charges with their ground state (3 atoms, 450 k-points, 576-point k-mesh for the field's response in a reduced basis): 3.8 min on 4 vCPUs (Intel Xeon).", "pydefect, image-charge correction: 2 s on 4 vCPUs (AMD EPYC).", "Our DFT code, PBE-based global hybrid single point, 2 runs (3 atoms, 288 k-points): 7 to 11 s each on 16 vCPUs (Intel Xeon).", "Our DFT code, PBE-based global hybrid single point with band energies (3 atoms, 288 k-points, bands at 3 k-points): 30 s on 16 vCPUs (AMD EPYC).", "Our DFT code, range-separated hybrid single point (3 atoms, 288 k-points): 10 s on 16 vCPUs (AMD EPYC).", "Our DFT code, r²SCAN+SOC single point with band energies (3 atoms, 240 k-points, with a search for the band edges over many further k-points): 57 s on 4 vCPUs (Intel Xeon).", "Our DFT code, PBE-based global hybrid+SOC single point with band energies (3 atoms, 288 k-points, bands at 3 k-points): 1.7 min on 16 vCPUs (AMD EPYC)."]}}